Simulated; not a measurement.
{"formula": "Ni2PdCuN", "space_group": "P4/mmm", "property": "band gap", "method": {"name": "HSE06, without phonons or spin–orbit coupling", "program": "dft", "known_error": "In our tests HSE06 left no gap in two magnets that are measured to have one of about 1 eV or more."}, "notes": ["The calculation keeps the crystal's symmetry, so it could miss a gap that needs orbitals or charges to order, or atoms to pair.", "Spin–orbit coupling, which is left out, can open a gap in a partly filled 4d or 5d shell."], "caution": "Some of these results are doubtful; see the notes after them.", "structure": {"cell": {"a": 3.735, "c": 3.899}, "sites": [["Ni", "2e", 0, 0.5, 0.5], ["Pd", "1a", 0, 0, 0], ["Cu", "1c", 0.5, 0.5, 0], ["N", "1d", 0.5, 0.5, 0.5]], "relaxed_in": "r²SCAN", "starting_structure": "a calculated one from the Alexandria database"}, "values": {"band_gap_eV": 0.0, "sizes_of_the_largest_moments_within_atomic_spheres_μB": {"Ni": 0.95, "Pd": 0.22}}, "ground_state": {"method": "r²SCAN", "program": "dft", "energy_above_hull_meV_per_atom": 51, "band_gap_eV": 0.0, "magnetic_order": "ferromagnetic"}, "notes_on_the_results": {"notes": ["Neither spin has a gap at the Fermi level in HSE06.", "HSE06's run for the gap ends with other moments than the ground state's: the net moment per formula unit goes from 0.99 to 1.86 μB.", "The remaining notes are on the crystal's structure and ground state.", "DFT often gives a metal weak moments that the real one lacks, so this one's may not be real."]}, "run_times": {"this_property": ["HSE06 single point with band energies, 2 runs (5 atoms, 250 k-points, bands at 13 k-points, spin-polarised): 29 to 72 s each on 16 vCPUs (Intel Xeon).", "PBEsol+U single point, 2 runs (5 atoms, 54 k-points, spin-polarised): 4 to 5 s each on 4 vCPUs (Intel Xeon).", "PBEsol+U search for the lowest filling of the orbitals (5 atoms, 54 k-points, spin-polarised, light settings): 9 s on 4 vCPUs (Intel Xeon).", "Together these used 28 vCPU-minutes."]}}